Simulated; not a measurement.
{"formula": "Cs3AtO4", "space_group": "Imm2", "property": "refractive index and optical absorption", "method": {"name": "r²SCAN+rVV10 by independent particles, moved to HSE06's gap, without excitons, local fields, phonons or spin–orbit coupling", "program": "dft", "known_error": "In our tests on 54 crystals with direct gaps over 1.2 eV, it missed the refractive index measured below the gap by 3% on average, while Abbe numbers were about a quarter too high, and absorption near the edge was often only half the measured."}, "notes": ["If p, d or f levels of At form a band edge, spin–orbit coupling mixes them, which can brighten a weak or forbidden transition, though not one that parity forbids, and can shrink the spread between polarisations.", "The onsets share the error of HSE06's gap. In our tests on 150 semiconductors to which it gave 1 to 4 eV, HSE06 missed the measured gap by 0.3 eV on average, and was up to about 1 eV too narrow in ionic ones.", "Coordinates of k are in the reciprocal axes of the conventional cell.", "The remaining notes are on the crystal's structure and ground state.", "Nearly all the compounds of At from which the hull is built are copies of like elements' compounds, so a missing competing phase is likelier than usual.", "Spin–orbit coupling, left out unless a result names it, is strong in At. In our r²SCAN tests it raised four astatides' formation energies by 0.2 eV per At atom, lowered KAtF₄'s by as much, and narrowed the astatides' gaps by up to 0.9 eV.", "The gap in r²SCAN+rVV10 is typically 20 to 30% too narrow, by our tests.", "With spin–orbit coupling a gap in r²SCAN+rVV10 is usually too narrow, so it needn't be nearer the real one than the gap without."], "caution": "Some of these results are doubtful; see the notes after them.", "values": {"refractive_index_at_long_wavelengths": 1.86, "electronic_permittivity": 3.45, "refractive_index_at_589_nm": 1.91, "refractive_index_at_589_nm_by_polarisation": {"along a": 1.89, "along b": 2.01, "along c": 1.83}, "birefringence_at_long_wavelengths": 0.147, "birefringence_at_589_nm": 0.174, "abbe_number": 20, "onset_of_direct_absorption_at_1_per_μm_eV": 3.31, "onset_above_band_gap_eV": 0.15, "onset_of_direct_absorption_at_10_per_μm_eV": 4.09, "direct_absorption_at_589_nm_per_μm": 0, "efficiency_of_an_ideal_solar_cell_0.5_μm_thick_by_direct_absorption_percent": 2.2}, "structure": {"cell": {"a": 6.486, "b": 9.969, "c": 6.239}, "sites": [["Cs", "2a", 0, 0, 0], ["Cs", "4d", 0, 0.2473, 0.4685], ["At", "2b", 0, 0.5, 0.9679], ["O", "4c", 0.2688, 0, 0.6655], ["O", "4d", 0, 0.2939, 0.9464]], "relaxed_in": "r²SCAN+rVV10", "starting_structure": "a guess, made by putting other elements into another crystal's structure, with its cell estimated from like compounds, by learned potentials and a fit to DFT's volumes"}, "ground_state": {"method": "r²SCAN+rVV10", "program": "dft", "energy_above_hull_meV_per_atom": 33, "magnetic_order": "none"}, "notes_on_the_results": {"notes": ["Every transition is moved up by 0.81 eV, which makes the least direct gap 3.21 eV, as in HSE06. The band gap in HSE06 is 3.17 eV, and without phonons nothing is absorbed between the two.", "The transition across r²SCAN+rVV10's least direct gap, at the zone-boundary point k = (0.5, 0.5, 0), is weak: its Kane energy 2|p|²/m is 0.13 eV, as a mean over polarisations (0.35 along a, 0.03 along b and 0.00 along c). The first transition at that point whose mean Kane energy is 1 eV or more lies 2.52 eV higher.", "Some polarisation reaches 1 per μm at 3.23 eV, and at 3.85 eV all of them do, a spread of 0.62 eV. By axis, it is first reached at 3.23 eV along a, 3.85 eV along b and 3.37 eV along c.", "Up to 10 eV, the mean ε₂, smoothed by 0.1 eV, has peaks of 1.4 at 4.6 eV, 3.1 at 6.0 eV and 4.6 at 8.7 eV.", "Sunlight (AM1.5G) offers 1.1 mA/cm² above the band gap of 3.17 eV, of which a film 500 nm thick on a mirror, with no reflection at its front, absorbs 0.8. With only the radiative loss of a perfect absorber with that gap, a film's efficiency would be 2.2%.", "Spin–orbit coupling, which is left out, narrows the least direct gap by 0.16 eV, and may move the onsets by as much."]}, "run_times": {"this_property": ["HSE06 single point with band energies (8 atoms, 48 k-points, bands at 5 k-points): 30 s on 16 vCPUs (Intel Xeon).", "r²SCAN+rVV10 single point with independent-particle optics, 2 runs (8 atoms, 75 k-points): 36 s (1 k-point for the optics, 15 empty bands) and 2.0 min (38 empty bands, k·p interpolation between the k-points) on 4 vCPUs (Intel Xeon).", "Together these used 19 vCPU-minutes."]}}